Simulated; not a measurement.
{"material": "amorphous Nb₀.₇Er₀.₃O₂.₂ on 4H-SiC", "family": "amorphous insulators on GaN and silicon carbide", "design": {"channel": "4H-SiC", "host": "Nb", "guest": "Er", "share": 0.3, "nitrogen": 0}, "what": "one periodic stack of amorphous Nb₀.₇Er₀.₃O₂.₂ and 4H-SiC(0001), with two interfaces", "formula": "Er9Nb21C120H24O78Si120", "method": "Quenched from the melt with the learned potential PET-MAD, and partly relaxed in r²SCAN (our DFT code) with the channel's inner planes held. The barriers use this stack's line-up, HSE06 edges for the channel, and dielectric-dependent PBE0 edges for the vibrating glass. The channel is two mirrored halves, whose backs are capped with hydrogen and face each other across a gap.", "check_against_measurements": {"summary": "Barriers for holes were compared with 18 photoemission values from three groups, mostly of simple oxides on GaN. A change of insulator within one group's values was 0.63 eV off, against 1.03 eV for predicting no change, but among the metal oxides alone it was hardly better than predicting no change. Barriers for electrons failed the same check (1.6 eV off, no better than no change), and oxynitrides, the interface's own dipole and the other properties are unchecked.", "properties": {"barrier for holes": {"bar": "missed, with an error in a change of 0.63 eV, where 0.5 was allowed and predicting no change gives 1.03", "least_change_taken_as_resolved": "0.65 eV"}}, "failed": {"barrier for electrons": "an error in a change of 1.63 eV, against a bar of 0.50 and 1.60 for predicting no change"}}, "known_limit": "Against 12 measured cases on GaN and SiC, ten of this method's conduction edges were within about 0.8 eV, as often high as low. MgO's was about 3 eV too low, and that of an oxide of Al and Ti 1.5 eV too high. So a change in the barrier for electrons between insulators was no better than predicting none. Where our DFT code holds a lanthanide's 4f shell in the core, it uses pslibrary's PAW files with an added f projector. That projector was set by agreement with VASP, so a repeat in VASP isn't wholly independent.", "caveats": ["The learned potential treated Er as Y. DFT has Er with its 4f shell in the core, so the edges leave out any 4f levels.", "By our own rule, a cell is partly crystallised if its cations' strongest Bragg peak is over half a perfect crystal's. Glassy ones have 0.15 to 0.4 of it, and some lie between.", "The hybrid's gaps of these glasses can miss those of real films by about 2 eV either way. Silica's is 9.9 eV against a measured 8.9 (Afanas'ev and Stesmans, 2000), and MgO's barriers on GaN are 2.3 eV for holes and 0.1 for electrons, against a measured 1.2 and 2.8 (Supardan and colleagues, 2019)."], "quench_ps": 13.8, "partly_crystallised": false, "strongest_bragg_peak_of_the_cations": 0.319, "barriers_ev": {"electrons": -0.376, "holes": 2.425}, "r2scan_gap_at_one_k_point_ev": 1.202, "largest_force_left_ev_angstrom": 0.283, "structure_from_learned_potential": {"lattice_angstrom": [[9.228, 5.328, 0.0], [-9.228, 5.328, 0.0], [0.0, 0.0, 49.782]], "sites_fractional": [["Si", 0.9992, 0.4998, 0.549], ["Si", 0.1667, 0.8357, 0.5515], ["Si", 0.9979, 0.0023, 0.5511], ["Si", 0.1639, 0.3319, 0.5505], ["Si", 0.3307, 0.6657, 0.5506], ["Si", 0.3352, 0.1652, 0.5512], ["Si", 0.4969, 0.4974, 0.5515], ["Si", 0.664, 0.8292, 0.5516], ["Si", 0.4986, 0.9951, 0.5501], ["Si", 0.6633, 0.3293, 0.5509], ["Si", 0.8318, 0.663, 0.5519], ["Si", 0.8287, 0.1655, 0.5479], ["C", 0.1659, 0.668, 0.5379], ["C", 0.3327, 0.9992, 0.5378], ["C", 0.1666, 0.1661, 0.5387], ["C", 0.3305, 0.4981, 0.5384], ["C", 0.4984, 0.8287, 0.5378], ["C", 0.4989, 0.3327, 0.5382], ["C", 0.6654, 0.6631, 0.5388], ["C", 0.8308, 0.9979, 0.538], ["C", 0.6634, 0.165, 0.537], ["C", 0.8308, 0.4975, 0.5381], ["C", 0.9971, 0.8337, 0.539], ["C", 0.9992, 0.3324, 0.5372], ["Si", 0.167, 0.6676, 0.5], ["Si", 0.333, 0.9999, 0.5001], ["Si", 0.1668, 0.1664, 0.5003], ["Si", 0.333, 0.4997, 0.5002], ["Si", 0.4995, 0.8321, 0.5001], ["Si", 0.4999, 0.3333, 0.5002], ["Si", 0.6664, 0.6658, 0.5006], ["Si", 0.8327, 0.9989, 0.4999], ["Si", 0.6657, 0.1665, 0.4996], ["Si", 0.8324, 0.4997, 0.5001], ["Si", 0.9993, 0.8335, 0.5006], ["Si", 0.0003, 0.3334, 0.4995], ["C", 0.1667, 0.5, 0.4874], ["C", 0.3333, 0.8333, 0.4874], ["C", 0.1667, 1.0, 0.4874], ["C", 0.3333, 0.3333, 0.4874], ["C", 0.5, 0.6667, 0.4874], ["C", 0.5, 0.1667, 0.4874], ["C", 0.6667, 0.5, 0.4874], ["C", 0.8333, 0.8333, 0.4874], ["C", 0.6667, 1.0, 0.4874], ["C", 0.8333, 0.3333, 0.4874], ["C", 0.0, 0.6667, 0.4874], ["C", 0.0, 0.1667, 0.4874], ["Si", 0.1667, 0.5, 0.4493], ["Si", 0.3333, 0.8333, 0.4493], ["Si", 0.1667, 1.0, 0.4493], ["Si", 0.3333, 0.3333, 0.4493], ["Si", 0.5, 0.6667, 0.4493], ["Si", 0.5, 0.1667, 0.4493], ["Si", 0.6667, 0.5, 0.4493], ["Si", 0.8333, 0.8333, 0.4493], ["Si", 0.6667, 1.0, 0.4493], ["Si", 0.8333, 0.3333, 0.4493], ["Si", 0.0, 0.6667, 0.4493], ["Si", 0.0, 0.1667, 0.4493], ["C", 0.1667, 0.6667, 0.4367], ["C", 0.3333, 0.0, 0.4367], ["C", 0.1667, 0.1667, 0.4367], ["C", 0.3333, 0.5, 0.4367], ["C", 0.5, 0.8333, 0.4367], ["C", 0.5, 0.3333, 0.4367], ["C", 0.6667, 0.6667, 0.4367], ["C", 0.8333, 0.0, 0.4367], ["C", 0.6667, 0.1667, 0.4367], ["C", 0.8333, 0.5, 0.4367], ["C", 0.0, 0.8333, 0.4367], ["C", 0.0, 0.3333, 0.4367], ["Si", 0.1667, 0.6667, 0.3987], ["Si", 0.3333, 0.0, 0.3987], ["Si", 0.1667, 0.1667, 0.3987], ["Si", 0.3333, 0.5, 0.3987], ["Si", 0.5, 0.8333, 0.3987], ["Si", 0.5, 0.3333, 0.3987], ["Si", 0.6667, 0.6667, 0.3987], ["Si", 0.8333, 0.0, 0.3987], ["Si", 0.6667, 0.1667, 0.3987], ["Si", 0.8333, 0.5, 0.3987], ["Si", 0.0, 0.8333, 0.3987], ["Si", 0.0, 0.3333, 0.3987], ["C", 1.0, 0.5, 0.3862], ["C", 0.1667, 0.8333, 0.3862], ["C", 0.0, 0.0, 0.3862], ["C", 0.1667, 0.3333, 0.3862], ["C", 0.3333, 0.6667, 0.3862], ["C", 0.3333, 0.1667, 0.3862], ["C", 0.5, 0.5, 0.3862], ["C", 0.6667, 0.8333, 0.3862], ["C", 0.5, 1.0, 0.3862], ["C", 0.6667, 0.3333, 0.3862], ["C", 0.8333, 0.6667, 0.3862], ["C", 0.8333, 0.1667, 0.3862], ["Si", 1.0, 0.5, 0.3482], ["Si", 0.1667, 0.8333, 0.3482], ["Si", 0.0, 0.0, 0.3482], ["Si", 0.1667, 0.3333, 0.3482], ["Si", 0.3333, 0.6667, 0.3482], ["Si", 0.3333, 0.1667, 0.3482], ["Si", 0.5, 0.5, 0.3482], ["Si", 0.6667, 0.8333, 0.3482], ["Si", 0.5, 1.0, 0.3482], ["Si", 0.6667, 0.3333, 0.3482], ["Si", 0.8333, 0.6667, 0.3482], ["Si", 0.8333, 0.1667, 0.3482], ["C", 0.1667, 0.6667, 0.3355], ["C", 0.3333, 0.0, 0.3355], ["C", 0.1667, 0.1667, 0.3355], ["C", 0.3333, 0.5, 0.3355], ["C", 0.5, 0.8333, 0.3355], ["C", 0.5, 0.3333, 0.3355], ["C", 0.6667, 0.6667, 0.3355], ["C", 0.8333, 0.0, 0.3355], ["C", 0.6667, 0.1667, 0.3355], ["C", 0.8333, 0.5, 0.3355], ["C", 0.0, 0.8333, 0.3355], ["C", 0.0, 0.3333, 0.3355], ["H", 0.1667, 0.6667, 0.314], ["H", 0.3333, 0.0, 0.314], ["H", 0.1667, 0.1667, 0.314], ["H", 0.3333, 0.5, 0.314], ["H", 0.5, 0.8333, 0.314], ["H", 0.5, 0.3333, 0.314], ["H", 0.6667, 0.6667, 0.314], ["H", 0.8333, 0.0, 0.314], ["H", 0.6667, 0.1667, 0.314], ["H", 0.8333, 0.5, 0.314], ["H", 0.0, 0.8333, 0.314], ["H", 0.0, 0.3333, 0.314], ["Si", 0.003, 0.5056, 0.9986], ["Si", 0.1677, 0.8348, 0.0018], ["Si", 0.9985, 0.9983, 0.0016], ["Si", 0.1636, 0.332, 0.9977], ["Si", 0.335, 0.6688, 0.9993], ["Si", 0.3355, 0.1675, 0.9997], ["Si", 0.5022, 0.5006, 0.9992], ["Si", 0.6656, 0.8379, 0.9998], ["Si", 0.4988, 0.0005, 1.0], ["Si", 0.6664, 0.3348, 0.9989], ["Si", 0.8313, 0.6646, 0.0001], ["Si", 0.8347, 0.1675, 0.9993], ["C", 0.1682, 0.6678, 0.013], ["C", 0.3342, 0.0017, 0.0131], ["C", 0.167, 0.1682, 0.0118], ["C", 0.332, 0.4976, 0.011], ["C", 0.4991, 0.8348, 0.0129], ["C", 0.5007, 0.3345, 0.0127], ["C", 0.6666, 0.6693, 0.0121], ["C", 0.8338, 0.0016, 0.0132], ["C", 0.6676, 0.1678, 0.0119], ["C", 0.8343, 0.4999, 0.0124], ["C", 0.9979, 0.8319, 0.0132], ["C", 0.0012, 0.3362, 0.0113], ["Si", 0.1669, 0.6665, 0.0505], ["Si", 0.334, 0.0004, 0.0507], ["Si", 0.1671, 0.1679, 0.0502], ["Si", 0.3327, 0.4989, 0.0497], ["Si", 0.4997, 0.8336, 0.0505], ["Si", 0.5002, 0.3336, 0.0503], ["Si", 0.6665, 0.6671, 0.0502], ["Si", 0.8331, 0.0002, 0.0507], ["Si", 0.667, 0.1671, 0.0501], ["Si", 0.8335, 0.4996, 0.0502], ["Si", 0.9991, 0.8326, 0.0509], ["Si", 0.0005, 0.3341, 0.0498], ["C", 0.1667, 0.5, 0.0631], ["C", 0.3333, 0.8333, 0.0631], ["C", 0.1667, 1.0, 0.0631], ["C", 0.3333, 0.3333, 0.0631], ["C", 0.5, 0.6667, 0.0631], ["C", 0.5, 0.1667, 0.0631], ["C", 0.6667, 0.5, 0.0631], ["C", 0.8333, 0.8333, 0.0631], ["C", 0.6667, 1.0, 0.0631], ["C", 0.8333, 0.3333, 0.0631], ["C", 0.0, 0.6667, 0.0631], ["C", 0.0, 0.1667, 0.0631], ["Si", 0.1667, 0.5, 0.1012], ["Si", 0.3333, 0.8333, 0.1012], ["Si", 0.1667, 1.0, 0.1012], ["Si", 0.3333, 0.3333, 0.1012], ["Si", 0.5, 0.6667, 0.1012], ["Si", 0.5, 0.1667, 0.1012], ["Si", 0.6667, 0.5, 0.1012], ["Si", 0.8333, 0.8333, 0.1012], ["Si", 0.6667, 1.0, 0.1012], ["Si", 0.8333, 0.3333, 0.1012], ["Si", 0.0, 0.6667, 0.1012], ["Si", 0.0, 0.1667, 0.1012], ["C", 0.1667, 0.6667, 0.1138], ["C", 0.3333, 0.0, 0.1138], ["C", 0.1667, 0.1667, 0.1138], ["C", 0.3333, 0.5, 0.1138], ["C", 0.5, 0.8333, 0.1138], ["C", 0.5, 0.3333, 0.1138], ["C", 0.6667, 0.6667, 0.1138], ["C", 0.8333, 0.0, 0.1138], ["C", 0.6667, 0.1667, 0.1138], ["C", 0.8333, 0.5, 0.1138], ["C", 0.0, 0.8333, 0.1138], ["C", 0.0, 0.3333, 0.1138], ["Si", 0.1667, 0.6667, 0.1517], ["Si", 0.3333, 0.0, 0.1517], ["Si", 0.1667, 0.1667, 0.1517], ["Si", 0.3333, 0.5, 0.1517], ["Si", 0.5, 0.8333, 0.1517], ["Si", 0.5, 0.3333, 0.1517], ["Si", 0.6667, 0.6667, 0.1517], ["Si", 0.8333, 0.0, 0.1517], ["Si", 0.6667, 0.1667, 0.1517], ["Si", 0.8333, 0.5, 0.1517], ["Si", 0.0, 0.8333, 0.1517], ["Si", 0.0, 0.3333, 0.1517], ["C", 1.0, 0.5, 0.1643], ["C", 0.1667, 0.8333, 0.1643], ["C", 0.0, 0.0, 0.1643], ["C", 0.1667, 0.3333, 0.1643], ["C", 0.3333, 0.6667, 0.1643], ["C", 0.3333, 0.1667, 0.1643], ["C", 0.5, 0.5, 0.1643], ["C", 0.6667, 0.8333, 0.1643], ["C", 0.5, 1.0, 0.1643], ["C", 0.6667, 0.3333, 0.1643], ["C", 0.8333, 0.6667, 0.1643], ["C", 0.8333, 0.1667, 0.1643], ["Si", 1.0, 0.5, 0.2023], ["Si", 0.1667, 0.8333, 0.2023], ["Si", 0.0, 0.0, 0.2023], ["Si", 0.1667, 0.3333, 0.2023], ["Si", 0.3333, 0.6667, 0.2023], ["Si", 0.3333, 0.1667, 0.2023], ["Si", 0.5, 0.5, 0.2023], ["Si", 0.6667, 0.8333, 0.2023], ["Si", 0.5, 1.0, 0.2023], ["Si", 0.6667, 0.3333, 0.2023], ["Si", 0.8333, 0.6667, 0.2023], ["Si", 0.8333, 0.1667, 0.2023], ["C", 0.1667, 0.6667, 0.215], ["C", 0.3333, 0.0, 0.215], ["C", 0.1667, 0.1667, 0.215], ["C", 0.3333, 0.5, 0.215], ["C", 0.5, 0.8333, 0.215], ["C", 0.5, 0.3333, 0.215], ["C", 0.6667, 0.6667, 0.215], ["C", 0.8333, 0.0, 0.215], ["C", 0.6667, 0.1667, 0.215], ["C", 0.8333, 0.5, 0.215], ["C", 0.0, 0.8333, 0.215], ["C", 0.0, 0.3333, 0.215], ["H", 0.1667, 0.6667, 0.2365], ["H", 0.3333, 0.0, 0.2365], ["H", 0.1667, 0.1667, 0.2365], ["H", 0.3333, 0.5, 0.2365], ["H", 0.5, 0.8333, 0.2365], ["H", 0.5, 0.3333, 0.2365], ["H", 0.6667, 0.6667, 0.2365], ["H", 0.8333, 0.0, 0.2365], ["H", 0.6667, 0.1667, 0.2365], ["H", 0.8333, 0.5, 0.2365], ["H", 0.0, 0.8333, 0.2365], ["H", 0.0, 0.3333, 0.2365], ["O", 0.9987, 0.9994, 0.9682], ["O", 0.1336, 0.0429, 0.8583], ["Nb", 0.298, 0.5526, 0.7174], ["O", 0.6607, 0.8192, 0.5839], ["O", 0.4572, 0.7287, 0.7329], ["O", 0.0581, 0.104, 0.6902], ["O", 0.4993, 0.0072, 0.9669], ["O", 0.093, 0.1163, 0.9126], ["Nb", 0.6499, 0.4956, 0.9399], ["O", 0.9864, 0.3465, 0.6238], ["O", 0.8526, 0.1701, 0.6735], ["O", 0.138, 0.6854, 0.9207], ["O", 0.6008, 0.9996, 0.6932], ["Nb", 0.1584, 0.5364, 0.61], ["O", 0.8283, 0.0258, 0.6299], ["O", 0.3065, 0.0855, 0.6382], ["O", 0.5034, 0.9907, 0.5819], ["O", 0.9874, 0.8389, 0.9239], ["O", 0.6196, 0.1336, 0.9244], ["O", 0.2516, 0.4085, 0.7426], ["O", 0.3363, 0.6663, 0.9672], ["O", 0.0312, 0.1472, 0.7496], ["O", 0.8413, 0.1578, 0.9665], ["Nb", 0.4881, 0.4272, 0.6761], ["Er", 0.587, 0.7343, 0.8889], ["O", 0.9912, 0.341, 0.7874], ["O", 0.6703, 0.2858, 0.6391], ["O", 0.2603, 0.5085, 0.79], ["O", 0.8485, 0.5344, 0.921], ["O", 0.1518, 0.3256, 0.5844], ["Nb", 0.0188, 0.7084, 0.9438], ["O", 0.1078, 0.6484, 0.6294], ["O", 0.6625, 0.0309, 0.7508], ["Er", 0.7306, 0.2907, 0.6788], ["O", 0.6184, 0.7753, 0.6542], ["O", 0.3297, 0.2449, 0.6785], ["O", 0.3144, 0.0273, 0.9156], ["O", 0.8349, 0.1684, 0.5811], ["O", 0.3458, 0.1724, 0.5841], ["Er", 0.3254, 0.3136, 0.6134], ["O", 0.0037, 0.4983, 0.5819], ["O", 0.4257, 0.6843, 0.856], ["O", 0.1646, 0.4132, 0.6876], ["O", 0.42, 0.2319, 0.8348], ["Nb", 0.9924, 0.9853, 0.7283], ["O", 0.2476, 0.3648, 0.852], ["Nb", 0.2567, 0.5303, 0.8675], ["O", 0.6573, 0.3405, 0.9665], ["Nb", 0.1136, 0.5407, 0.8011], ["O", 0.9585, 0.8473, 0.7526], ["O", 0.1567, 0.9717, 0.7151], ["O", 0.1423, 0.3177, 0.963], ["O", 0.0241, 0.9133, 0.6533], ["O", 0.517, 0.4646, 0.6391], ["O", 0.8399, 0.6559, 0.5851], ["Er", 0.0868, 0.7517, 0.7369], ["O", 0.8306, 0.6524, 0.967], ["O", 0.4823, 0.4926, 0.5845], ["O", 0.1368, 0.572, 0.8375], ["O", 0.9386, 0.4758, 0.6712], ["Nb", 0.9573, 0.1664, 0.6073], ["O", 0.2011, 0.8414, 0.6739], ["O", 0.1772, 0.627, 0.7188], ["O", 0.9396, 0.6916, 0.7019], ["O", 0.8142, 0.4513, 0.8636], ["O", 0.0754, 0.4736, 0.8885], ["Nb", 0.6245, 0.9106, 0.7251], ["O", 0.319, 0.6545, 0.5841], ["Nb", 0.6741, 0.9634, 0.6582], ["O", 0.6304, 0.4098, 0.693], ["O", 0.9959, 0.0189, 0.5852], ["Nb", 0.0121, 0.9197, 0.888], ["Er", 0.5272, 0.6705, 0.6137], ["O", 0.5206, 0.5052, 0.9665], ["Nb", 0.9976, 0.6699, 0.6686], ["O", 0.5448, 0.9776, 0.6384], ["Er", 0.8236, 0.4618, 0.6134], ["Nb", 0.9454, 0.554, 0.8865], ["Nb", 0.1365, 0.3055, 0.7743], ["Er", 0.4978, 0.1221, 0.6119], ["O", 0.5164, 0.3307, 0.9215], ["O", 0.1848, 0.2056, 0.7989], ["O", 0.6601, 0.3206, 0.5838], ["Nb", 0.1969, 0.0164, 0.6703], ["O", 0.5362, 0.8478, 0.9168], ["O", 0.2964, 0.511, 0.6283], ["O", 0.1561, 0.834, 0.9692], ["O", 0.8298, 0.0426, 0.923], ["O", 0.3452, 0.5458, 0.9011], ["Er", 0.2074, 0.537, 0.9363], ["Nb", 0.002, 0.1273, 0.9428], ["O", 0.101, 0.6696, 0.7787], ["O", 0.1174, 0.2056, 0.6362], ["Nb", 0.2484, 0.203, 0.8364], ["O", 0.6624, 0.8601, 0.9677], ["O", 0.8333, 0.8744, 0.8786], ["Nb", 0.053, 0.244, 0.6699], ["O", 0.6535, 0.6267, 0.9165], ["O", 0.1631, 0.8426, 0.5838], ["O", 0.0153, 0.752, 0.8753], ["O", 0.4481, 0.5583, 0.6937], ["Er", 0.0053, 0.8375, 0.61], ["O", 0.8674, 0.6478, 0.6402], ["Nb", 0.4505, 0.1406, 0.9372], ["O", 0.3394, 0.1608, 0.9673], ["O", 0.797, 0.9089, 0.7148], ["O", 0.0192, 0.5282, 0.9658], ["Nb", 0.6469, 0.9899, 0.9405]]}, "structure_after_r2scan": {"lattice_angstrom": [[9.228, 5.328, 0.0], [-9.228, 5.328, 0.0], [0.0, 0.0, 49.782]], "sites_fractional": [["Si", 0.001, 0.5, 0.5507], ["Si", 0.1654, 0.8349, 0.5521], ["Si", 0.9993, 0.0028, 0.5495], ["Si", 0.1666, 0.3318, 0.5499], ["Si", 0.3329, 0.666, 0.5505], ["Si", 0.3368, 0.1641, 0.551], ["Si", 0.4983, 0.4975, 0.5505], ["Si", 0.6662, 0.8308, 0.551], ["Si", 0.4981, 0.9942, 0.55], ["Si", 0.6628, 0.3288, 0.5504], ["Si", 0.8296, 0.6628, 0.5513], ["Si", 0.8296, 0.1655, 0.5485], ["C", 0.1664, 0.6675, 0.5388], ["C", 0.3318, 0.9973, 0.538], ["C", 0.1688, 0.1663, 0.5383], ["C", 0.3317, 0.4986, 0.5381], ["C", 0.4995, 0.8291, 0.5377], ["C", 0.4993, 0.3323, 0.5378], ["C", 0.6655, 0.6638, 0.5381], ["C", 0.8319, 0.9994, 0.5377], ["C", 0.6642, 0.1645, 0.5373], ["C", 0.8327, 0.4976, 0.5387], ["C", 0.9969, 0.833, 0.5389], ["C", 0.0001, 0.333, 0.5379], ["Si", 0.1669, 0.6673, 0.5003], ["Si", 0.3327, 0.9993, 0.5002], ["Si", 0.1675, 0.1666, 0.5], ["Si", 0.333, 0.4998, 0.5], ["Si", 0.4996, 0.8321, 0.5], ["Si", 0.5, 0.3331, 0.5], ["Si", 0.6664, 0.6659, 0.5002], ["Si", 0.8326, 0.9994, 0.4997], ["Si", 0.6659, 0.1663, 0.4996], ["Si", 0.8332, 0.4995, 0.5002], ["Si", 0.9993, 0.8333, 0.5003], ["Si", 0.0002, 0.3337, 0.4998], ["C", 0.1667, 0.5, 0.4874], ["C", 0.3333, 0.8333, 0.4874], ["C", 0.1667, 1.0, 0.4874], ["C", 0.3333, 0.3333, 0.4874], ["C", 0.5, 0.6667, 0.4874], ["C", 0.5, 0.1667, 0.4874], ["C", 0.6667, 0.5, 0.4874], ["C", 0.8333, 0.8333, 0.4874], ["C", 0.6667, 1.0, 0.4874], ["C", 0.8333, 0.3333, 0.4874], ["C", 0.0, 0.6667, 0.4874], ["C", 0.0, 0.1667, 0.4874], ["Si", 0.1667, 0.5, 0.4493], ["Si", 0.3333, 0.8333, 0.4493], ["Si", 0.1667, 1.0, 0.4493], ["Si", 0.3333, 0.3333, 0.4493], ["Si", 0.5, 0.6667, 0.4493], ["Si", 0.5, 0.1667, 0.4493], ["Si", 0.6667, 0.5, 0.4493], ["Si", 0.8333, 0.8333, 0.4493], ["Si", 0.6667, 1.0, 0.4493], ["Si", 0.8333, 0.3333, 0.4493], ["Si", 0.0, 0.6667, 0.4493], ["Si", 0.0, 0.1667, 0.4493], ["C", 0.1667, 0.6667, 0.4367], ["C", 0.3333, 0.0, 0.4367], ["C", 0.1667, 0.1667, 0.4367], ["C", 0.3333, 0.5, 0.4367], ["C", 0.5, 0.8333, 0.4367], ["C", 0.5, 0.3333, 0.4367], ["C", 0.6667, 0.6667, 0.4367], ["C", 0.8333, 0.0, 0.4367], ["C", 0.6667, 0.1667, 0.4367], ["C", 0.8333, 0.5, 0.4367], ["C", 0.0, 0.8333, 0.4367], ["C", 0.0, 0.3333, 0.4367], ["Si", 0.1667, 0.6667, 0.3987], ["Si", 0.3333, 0.0, 0.3987], ["Si", 0.1667, 0.1667, 0.3987], ["Si", 0.3333, 0.5, 0.3987], ["Si", 0.5, 0.8333, 0.3987], ["Si", 0.5, 0.3333, 0.3987], ["Si", 0.6667, 0.6667, 0.3987], ["Si", 0.8333, 0.0, 0.3987], ["Si", 0.6667, 0.1667, 0.3987], ["Si", 0.8333, 0.5, 0.3987], ["Si", 0.0, 0.8333, 0.3987], ["Si", 0.0, 0.3333, 0.3987], ["C", 1.0, 0.5, 0.3862], ["C", 0.1667, 0.8333, 0.3862], ["C", 0.0, 0.0, 0.3862], ["C", 0.1667, 0.3333, 0.3862], ["C", 0.3333, 0.6667, 0.3862], ["C", 0.3333, 0.1667, 0.3862], ["C", 0.5, 0.5, 0.3862], ["C", 0.6667, 0.8333, 0.3862], ["C", 0.5, 1.0, 0.3862], ["C", 0.6667, 0.3333, 0.3862], ["C", 0.8333, 0.6667, 0.3862], ["C", 0.8333, 0.1667, 0.3862], ["Si", 1.0, 0.5, 0.3482], ["Si", 0.1667, 0.8333, 0.3482], ["Si", 0.0, 0.0, 0.3482], ["Si", 0.1667, 0.3333, 0.3482], ["Si", 0.3333, 0.6667, 0.3482], ["Si", 0.3333, 0.1667, 0.3482], ["Si", 0.5, 0.5, 0.3482], ["Si", 0.6667, 0.8333, 0.3482], ["Si", 0.5, 1.0, 0.3482], ["Si", 0.6667, 0.3333, 0.3482], ["Si", 0.8333, 0.6667, 0.3482], ["Si", 0.8333, 0.1667, 0.3482], ["C", 0.1667, 0.6667, 0.3355], ["C", 0.3333, 0.0, 0.3355], ["C", 0.1667, 0.1667, 0.3355], ["C", 0.3333, 0.5, 0.3355], ["C", 0.5, 0.8333, 0.3355], ["C", 0.5, 0.3333, 0.3355], ["C", 0.6667, 0.6667, 0.3355], ["C", 0.8333, 0.0, 0.3355], ["C", 0.6667, 0.1667, 0.3355], ["C", 0.8333, 0.5, 0.3355], ["C", 0.0, 0.8333, 0.3355], ["C", 0.0, 0.3333, 0.3355], ["H", 0.1667, 0.6667, 0.314], ["H", 0.3333, 0.0, 0.314], ["H", 0.1667, 0.1667, 0.314], ["H", 0.3333, 0.5, 0.314], ["H", 0.5, 0.8333, 0.314], ["H", 0.5, 0.3333, 0.314], ["H", 0.6667, 0.6667, 0.314], ["H", 0.8333, 0.0, 0.314], ["H", 0.6667, 0.1667, 0.314], ["H", 0.8333, 0.5, 0.314], ["H", 0.0, 0.8333, 0.314], ["H", 0.0, 0.3333, 0.314], ["Si", 0.0013, 0.5043, 0.9993], ["Si", 0.1665, 0.8337, 0.0018], ["Si", 0.9975, 0.9978, 0.0019], ["Si", 0.1618, 0.3308, 0.9986], ["Si", 0.3347, 0.6689, 0.0], ["Si", 0.3344, 0.1667, 0.9999], ["Si", 0.5013, 0.5001, 0.9994], ["Si", 0.6643, 0.8367, 0.0004], ["Si", 0.4971, 0.9996, 0.0004], ["Si", 0.6651, 0.3348, 0.9987], ["Si", 0.8305, 0.6643, 0.0002], ["Si", 0.8327, 0.1666, 0.9997], ["C", 0.1673, 0.6674, 0.0132], ["C", 0.3324, 0.0005, 0.0131], ["C", 0.1661, 0.1672, 0.0119], ["C", 0.3314, 0.4974, 0.0111], ["C", 0.4984, 0.8345, 0.0133], ["C", 0.4994, 0.3339, 0.0126], ["C", 0.666, 0.6687, 0.0121], ["C", 0.833, 0.001, 0.0133], ["C", 0.6662, 0.1676, 0.0117], ["C", 0.8329, 0.4995, 0.0123], ["C", 0.9974, 0.8315, 0.013], ["C", 0.9991, 0.3351, 0.0117], ["Si", 0.1668, 0.6666, 0.0506], ["Si", 0.3335, 0.0, 0.0507], ["Si", 0.167, 0.1676, 0.0503], ["Si", 0.3326, 0.4987, 0.0499], ["Si", 0.4994, 0.8335, 0.0507], ["Si", 0.5, 0.3334, 0.0503], ["Si", 0.6665, 0.6669, 0.0503], ["Si", 0.8329, 0.0001, 0.0508], ["Si", 0.6668, 0.1671, 0.0501], ["Si", 0.8331, 0.4994, 0.0502], ["Si", 0.9989, 0.8325, 0.0509], ["Si", 0.9999, 0.3338, 0.0501], ["C", 0.1667, 0.5, 0.0631], ["C", 0.3333, 0.8333, 0.0631], ["C", 0.1667, 1.0, 0.0631], ["C", 0.3333, 0.3333, 0.0631], ["C", 0.5, 0.6667, 0.0631], ["C", 0.5, 0.1667, 0.0631], ["C", 0.6667, 0.5, 0.0631], ["C", 0.8333, 0.8333, 0.0631], ["C", 0.6667, 1.0, 0.0631], ["C", 0.8333, 0.3333, 0.0631], ["C", 0.0, 0.6667, 0.0631], ["C", 0.0, 0.1667, 0.0631], ["Si", 0.1667, 0.5, 0.1012], ["Si", 0.3333, 0.8333, 0.1012], ["Si", 0.1667, 1.0, 0.1012], ["Si", 0.3333, 0.3333, 0.1012], ["Si", 0.5, 0.6667, 0.1012], ["Si", 0.5, 0.1667, 0.1012], ["Si", 0.6667, 0.5, 0.1012], ["Si", 0.8333, 0.8333, 0.1012], ["Si", 0.6667, 1.0, 0.1012], ["Si", 0.8333, 0.3333, 0.1012], ["Si", 0.0, 0.6667, 0.1012], ["Si", 0.0, 0.1667, 0.1012], ["C", 0.1667, 0.6667, 0.1138], ["C", 0.3333, 0.0, 0.1138], ["C", 0.1667, 0.1667, 0.1138], ["C", 0.3333, 0.5, 0.1138], ["C", 0.5, 0.8333, 0.1138], ["C", 0.5, 0.3333, 0.1138], ["C", 0.6667, 0.6667, 0.1138], ["C", 0.8333, 0.0, 0.1138], ["C", 0.6667, 0.1667, 0.1138], ["C", 0.8333, 0.5, 0.1138], ["C", 0.0, 0.8333, 0.1138], ["C", 0.0, 0.3333, 0.1138], ["Si", 0.1667, 0.6667, 0.1517], ["Si", 0.3333, 0.0, 0.1517], ["Si", 0.1667, 0.1667, 0.1517], ["Si", 0.3333, 0.5, 0.1517], ["Si", 0.5, 0.8333, 0.1517], ["Si", 0.5, 0.3333, 0.1517], ["Si", 0.6667, 0.6667, 0.1517], ["Si", 0.8333, 0.0, 0.1517], ["Si", 0.6667, 0.1667, 0.1517], ["Si", 0.8333, 0.5, 0.1517], ["Si", 0.0, 0.8333, 0.1517], ["Si", 0.0, 0.3333, 0.1517], ["C", 1.0, 0.5, 0.1643], ["C", 0.1667, 0.8333, 0.1643], ["C", 0.0, 0.0, 0.1643], ["C", 0.1667, 0.3333, 0.1643], ["C", 0.3333, 0.6667, 0.1643], ["C", 0.3333, 0.1667, 0.1643], ["C", 0.5, 0.5, 0.1643], ["C", 0.6667, 0.8333, 0.1643], ["C", 0.5, 1.0, 0.1643], ["C", 0.6667, 0.3333, 0.1643], ["C", 0.8333, 0.6667, 0.1643], ["C", 0.8333, 0.1667, 0.1643], ["Si", 1.0, 0.5, 0.2023], ["Si", 0.1667, 0.8333, 0.2023], ["Si", 0.0, 0.0, 0.2023], ["Si", 0.1667, 0.3333, 0.2023], ["Si", 0.3333, 0.6667, 0.2023], ["Si", 0.3333, 0.1667, 0.2023], ["Si", 0.5, 0.5, 0.2023], ["Si", 0.6667, 0.8333, 0.2023], ["Si", 0.5, 1.0, 0.2023], ["Si", 0.6667, 0.3333, 0.2023], ["Si", 0.8333, 0.6667, 0.2023], ["Si", 0.8333, 0.1667, 0.2023], ["C", 0.1667, 0.6667, 0.215], ["C", 0.3333, 0.0, 0.215], ["C", 0.1667, 0.1667, 0.215], ["C", 0.3333, 0.5, 0.215], ["C", 0.5, 0.8333, 0.215], ["C", 0.5, 0.3333, 0.215], ["C", 0.6667, 0.6667, 0.215], ["C", 0.8333, 0.0, 0.215], ["C", 0.6667, 0.1667, 0.215], ["C", 0.8333, 0.5, 0.215], ["C", 0.0, 0.8333, 0.215], ["C", 0.0, 0.3333, 0.215], ["H", 0.1667, 0.6667, 0.2365], ["H", 0.3333, 0.0, 0.2365], ["H", 0.1667, 0.1667, 0.2365], ["H", 0.3333, 0.5, 0.2365], ["H", 0.5, 0.8333, 0.2365], ["H", 0.5, 0.3333, 0.2365], ["H", 0.6667, 0.6667, 0.2365], ["H", 0.8333, 0.0, 0.2365], ["H", 0.6667, 0.1667, 0.2365], ["H", 0.8333, 0.5, 0.2365], ["H", 0.0, 0.8333, 0.2365], ["H", 0.0, 0.3333, 0.2365], ["O", 0.9946, 0.9977, 0.9683], ["O", 0.1536, 0.068, 0.8597], ["Nb", 0.313, 0.5458, 0.7129], ["O", 0.6705, 0.8254, 0.5834], ["O", 0.4678, 0.7006, 0.7332], ["O", 0.0604, 0.0819, 0.6847], ["O", 0.4947, 0.0028, 0.9671], ["O", 0.0893, 0.1236, 0.9139], ["Nb", 0.6468, 0.4963, 0.9397], ["O", 0.0121, 0.3428, 0.6269], ["O", 0.8509, 0.1626, 0.6747], ["O", 0.1233, 0.6629, 0.9205], ["O", 0.5935, 0.9354, 0.6906], ["Nb", 0.1752, 0.5355, 0.6113], ["O", 0.8703, 0.0398, 0.6326], ["O", 0.3577, 0.1162, 0.6394], ["O", 0.5001, 0.9865, 0.5818], ["O", 0.9953, 0.841, 0.9235], ["O", 0.614, 0.1264, 0.9245], ["O", 0.2602, 0.3988, 0.7376], ["O", 0.3387, 0.67, 0.9677], ["O", 0.0502, 0.1426, 0.7486], ["O", 0.8389, 0.1564, 0.9666], ["Nb", 0.5132, 0.436, 0.673], ["Er", 0.6207, 0.7645, 0.8895], ["O", 0.0297, 0.3661, 0.7834], ["O", 0.7029, 0.2917, 0.6372], ["O", 0.3013, 0.5102, 0.7848], ["O", 0.8418, 0.5386, 0.9207], ["O", 0.1598, 0.3257, 0.5841], ["Nb", 0.0143, 0.7034, 0.9438], ["O", 0.1677, 0.6646, 0.633], ["O", 0.6542, 0.0113, 0.7467], ["Er", 0.7751, 0.322, 0.6761], ["O", 0.6561, 0.7758, 0.6479], ["O", 0.3524, 0.2601, 0.679], ["O", 0.3092, 0.0267, 0.9159], ["O", 0.8398, 0.1707, 0.5822], ["O", 0.3495, 0.1686, 0.5839], ["Er", 0.3454, 0.3151, 0.6123], ["O", 0.0067, 0.4991, 0.5844], ["O", 0.4407, 0.6971, 0.8619], ["O", 0.1656, 0.3881, 0.6844], ["O", 0.4372, 0.256, 0.8364], ["Nb", 0.0242, 0.9913, 0.7261], ["O", 0.2544, 0.3847, 0.8487], ["Nb", 0.2584, 0.5424, 0.8674], ["O", 0.6574, 0.3426, 0.9662], ["Nb", 0.1692, 0.5711, 0.7935], ["O", 0.0144, 0.8559, 0.7484], ["O", 0.2083, 0.0126, 0.7129], ["O", 0.1379, 0.317, 0.9641], ["O", 0.0741, 0.908, 0.6492], ["O", 0.5445, 0.461, 0.6357], ["O", 0.8303, 0.6554, 0.5846], ["Er", 0.1605, 0.7935, 0.7295], ["O", 0.8306, 0.6532, 0.9668], ["O", 0.4886, 0.4938, 0.5834], ["O", 0.1937, 0.6149, 0.8283], ["O", 0.9732, 0.5014, 0.6703], ["Nb", 0.975, 0.17, 0.6057], ["O", 0.2527, 0.8709, 0.6762], ["O", 0.2024, 0.6302, 0.7115], ["O", 0.9918, 0.7285, 0.6983], ["O", 0.793, 0.4975, 0.8634], ["O", 0.061, 0.5016, 0.8748], ["Nb", 0.6363, 0.881, 0.7243], ["O", 0.3272, 0.6542, 0.5842], ["Nb", 0.6883, 0.9549, 0.6566], ["O", 0.6579, 0.4244, 0.6901], ["O", 0.9991, 0.0229, 0.5836], ["Nb", 0.0344, 0.9427, 0.8891], ["Er", 0.535, 0.6712, 0.6111], ["O", 0.5194, 0.5048, 0.9666], ["Nb", 0.0462, 0.6989, 0.6652], ["O", 0.5671, 0.9746, 0.6352], ["Er", 0.8182, 0.4712, 0.6106], ["Nb", 0.9386, 0.5773, 0.8846], ["Nb", 0.1622, 0.3111, 0.772], ["Er", 0.522, 0.1274, 0.6117], ["O", 0.5142, 0.3293, 0.9217], ["O", 0.2029, 0.2127, 0.7981], ["O", 0.6579, 0.3191, 0.5833], ["Nb", 0.235, 0.0354, 0.6695], ["O", 0.5257, 0.8359, 0.9176], ["O", 0.3162, 0.5062, 0.627], ["O", 0.1532, 0.8278, 0.9689], ["O", 0.8178, 0.0266, 0.9237], ["O", 0.2875, 0.5083, 0.902], ["Er", 0.1999, 0.5313, 0.9404], ["Nb", 0.9913, 0.1257, 0.944], ["O", 0.1686, 0.701, 0.7693], ["O", 0.1411, 0.1986, 0.6336], ["Nb", 0.2637, 0.222, 0.8363], ["O", 0.6594, 0.8569, 0.9682], ["O", 0.8541, 0.894, 0.8791], ["Nb", 0.0507, 0.2273, 0.6657], ["O", 0.6413, 0.6254, 0.9162], ["O", 0.1515, 0.8377, 0.5845], ["O", 0.0366, 0.7777, 0.8744], ["O", 0.4634, 0.5683, 0.6876], ["Er", 0.9933, 0.8422, 0.6081], ["O", 0.9033, 0.6561, 0.6371], ["Nb", 0.4481, 0.1397, 0.9375], ["O", 0.3384, 0.1582, 0.9674], ["O", 0.8201, 0.8987, 0.7167], ["O", 0.0167, 0.5244, 0.9663], ["Nb", 0.6354, 0.9788, 0.9412]]}, "definitions": "The barrier for holes is the channel's valence edge less the insulator's, and that for electrons is the insulator's conduction edge less the channel's. By our own rule, the glass's valence edge passes over one filled level for every 20 anions, which in oxides usually puts it 0.2 to 0.7 eV under the highest, and with nitrogen can put it further. Its conduction edge passes over up to as many empty levels that are spread over fewer than ten atoms.", "run_times": ["r²SCAN and HSE06 on the channel's crystal in our DFT code (8 atoms): 8 s on 16 vCPUs (Intel Xeon).", "melt, quench and vibrations of the glass with PET-MAD, 6 runs (96 atoms): 1,705 to 2,179 s each on 4 vCPUs (AMD EPYC).", "r²SCAN relaxation of the glass in our DFT code, 6 runs (96 atoms): 264 to 790 s each on 16 vCPUs (AMD EPYC).", "levels of the glass in our DFT code, once with HSE06 and twice with dielectric-dependent PBE0, 6 runs (96 atoms): 231 to 431 s each on 16 vCPUs (AMD EPYC).", "melt and quench of the insulator on the channel with PET-MAD, 10 runs (276 atoms): 1,157 to 3,729 s each on 16 vCPUs (AMD EPYC).", "r²SCAN relaxation of the stack in our DFT code, 10 runs (372 atoms): 240 to 647 s each on 16 vCPUs (AMD EPYC, Intel Xeon)."]}